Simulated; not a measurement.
{"formula": "K3Ca2UO6", "space_group": "C2/m", "property": "lattice thermal conductivity", "of": {"temperature_K": 600}, "method": {"name": "the phonons' Boltzmann equation with three-phonon, four-phonon and isotope scattering but none by spins, and wave-like tunnelling between branches, on forces from r²SCAN+U", "program": "The DFT code, phono3py 4.13 and FourPhonon 1.3, with our own scripts for the force constants"}, "notes": ["The crystal is taken as perfectly ordered, and any mixing of its elements on one kind of site, as in a solid solution, would usually lower the conductivity, and greatly if their masses differ widely.", "The conductivity is a mean over directions, for the perfect lattice as it is at 0 K, whether or not that survives to this temperature.", "The force constants were fitted to the forces in 118 randomly displaced supercells, with Born charges found by perturbation theory with PBEsol+U, on the crystal as relaxed in that, with a U of 4 eV on uranium.", "The forces are those of the ferromagnetic state that was calculated, at 0 K. Heat that the spins carry is left out, and so is their scattering of phonons. That scattering would lower the lattice's part, above all where the spins are disordered. In our test at 300 K, MnF₂, MnO and MnTe, and NiO and Fe₂O₃ with a U, came out at 0.7 to 1.4 times their measured conductivities, but Cr₂O₃ at 3.4 times.", "The strongest bonds set the cubic forces' share, which says little of a loosely held atom.", "The carriers' medians are weighted by the heat that each mode carries, and that of the free path needn't be the product of the other two. These medians follow whichever modes still carry the heat, so more scattering can raise them.", "Branches are counted from the lowest at each wavevector.", "The phonons' mesh has 810 wavevectors, and a listed mode's share of the heat is that of all its equivalent wavevectors together. The modes nearest Γ also stand for the longer waves that the mesh misses, so their shares, and those of the lowest frequencies, depend on the mesh.", "Tunnelling between branches is in the conductivity, and is left out of the shares of the heat and of the medians.", "An element's sites are numbered in the order in which the structure lists them.", "The heat capacity and the diffusivity too are the vibrations' alone.", "Wavevectors q are in the reciprocal axes of the conventional cell.", "The vibrations are calculated without spin–orbit coupling, which can shift them with such heavy atoms.", "The remaining notes are on the crystal's structure and ground state.", "The ground state's moments on uranium are the spins alone, without the orbital moments that spin–orbit coupling brings. The real moments on uranium, and their order, may be quite different, or they may vanish.", "In our tests on UO₂, CeO₂ and CeF₃, the gap in r²SCAN+U was about 1 to 3 eV too narrow (against the measured gaps in Chen and Kaltsoyannis, J. Phys. Chem. C 126, 11426, 2022; Lukens et al., Chemical Science, 2023; and Itoh et al., Journal of Luminescence, 2009).", "With spin–orbit coupling a gap in r²SCAN+U is usually too narrow, so it needn't be nearer the real one than the gap without.", "r²SCAN+U can choose the wrong magnetic order, or give one to a crystal that really has none."], "caution": "Some of these results are doubtful; see the notes after them.", "values": {"conductivity_W_per_m_K": 2.3, "conductivity_by_axis_W_per_m_K": {"a": 2.5, "b": 2.3, "c": 2.0}, "principal_conductivities_W_per_m_K": [1.9, 2.3, 2.5], "isotopically_pure_conductivity_W_per_m_K": 2.3, "conductivity_in_100_nm_grains_W_per_m_K": 1.9, "conductivity_by_axis_within_one_100_nm_grain_W_per_m_K": {"a": 2.1, "b": 2.0, "c": 1.6}, "frequency_below_which_heat_is_carried_in_100_nm_grains_cm-1": {"50%": 71, "90%": 408}, "percent_of_heat_by_the_lowest_three_branches_in_100_nm_grains": 66, "lattice_thermal_diffusivity_mm2_per_s": 0.91, "isochoric_heat_capacity_MJ_per_m3_K": 2.47, "heat_carriers": {"median_free_path_nm": 12, "median_speed_km_per_s": 2.9, "median_lifetime_ps": 4.0, "percent_of_heat_capacity_that_carries_half_the_heat": 0.93}, "frequency_below_which_heat_is_carried_cm-1": {"50%": 62, "90%": 367}, "percent_of_heat_by_frequency_cm-1": {"0 to 50": 36, "50 to 100": 37, "100 to 150": 8, "150 to 200": 3, "200 to 250": 4, "250 to 300": 0, "300 to 350": 1, "350 to 400": 1, "400 to 450": 5, "over 450": 4}, "percent_of_heat_by_branch": {"1": 20, "2": 31, "3": 22, "4": 2, "5": 1, "6": 1, "7 to 36": 22}, "modes_that_carry_the_most_heat": [{"branch": 3, "at": "q = (1/9, 0, 0)", "equivalent_wavevectors": 2, "frequency_cm-1": 37, "speed_km_per_s": 5.7, "lifetime_ps": 18, "percent_of_heat": 2.8}, {"branch": 3, "at": "q = (0, 0, 1/9)", "equivalent_wavevectors": 2, "frequency_cm-1": 32, "speed_km_per_s": 5.2, "lifetime_ps": 20, "percent_of_heat": 2.6}, {"branch": 2, "at": "q = (0, 1/5, 1/9)", "equivalent_wavevectors": 4, "frequency_cm-1": 30, "speed_km_per_s": 3.4, "lifetime_ps": 24, "percent_of_heat": 2.4}, {"branch": 1, "at": "q = (1/9, 0, −1/9)", "equivalent_wavevectors": 2, "frequency_cm-1": 23, "speed_km_per_s": 3.2, "lifetime_ps": 40, "percent_of_heat": 2.0}, {"branch": 3, "at": "q = (0, 1/5, 0)", "equivalent_wavevectors": 2, "frequency_cm-1": 37, "speed_km_per_s": 5.6, "lifetime_ps": 12, "percent_of_heat": 2.0}, {"branch": 2, "at": "q = (1/9, 0, −1/9)", "equivalent_wavevectors": 2, "frequency_cm-1": 24, "speed_km_per_s": 3.4, "lifetime_ps": 32, "percent_of_heat": 1.9}, {"branch": 3, "at": "q = (1/9, 1/5, −1/9)", "equivalent_wavevectors": 4, "frequency_cm-1": 53, "speed_km_per_s": 5.3, "lifetime_ps": 7.5, "percent_of_heat": 1.8}, {"branch": 2, "at": "q = (1/9, 1/5, 0)", "equivalent_wavevectors": 4, "frequency_cm-1": 30, "speed_km_per_s": 3.3, "lifetime_ps": 17, "percent_of_heat": 1.6}], "heat_capacity_weighted_anharmonic_linewidth_percent_of_frequency": 4.8, "cubic_forces_at_classical_thermal_displacements_percent_of_harmonic": 24, "four_phonon_percent_of_heat_carrying_phonons_scattering": 11, "tunnelling_percent_of_conductivity": 16}, "structure": {"cell": {"a": 6.022, "b": 10.425, "c": 6.484, "beta": 108.01}, "sites": [["K", "2a", 0, 0, 0], ["K", "4g", 0, 0.3275, 0], ["Ca", "4h", 0, 0.1664, 0.5], ["U", "2d", 0, 0.5, 0.5], ["O", "4i", 0.2578, 0, 0.6895], ["O", "8j", 0.2163, 0.3468, 0.689]], "relaxed_in": "r²SCAN+U (U = 1 eV on uranium)", "starting_structure": "a calculated one from the Alexandria database"}, "ground_state": {"method": "r²SCAN+U", "program": "dft", "energy_above_hull_meV_per_atom": 0, "magnetic_order": "ferromagnetic", "kind_of_order_is_decided_in_this_method": false}, "notes_on_the_results": {"notes": ["The direction of the lowest principal value lies 3° from the normal to a and b.", "The conductivity would be 13% higher without four-phonon scattering, and unchanged in the relaxation-time approximation.", "Our own correction for the longest sound waves, which phono3py's mesh samples poorly, gives 10% of the conductivity.", "The grains' walls are taken to scatter every phonon. The conductivity in grains includes 0.35 W/(m K) of tunnelling, which was calculated again with the walls' scattering added to the modes' widths. The values by axis within one grain include tunnelling.", "Tunnelling isn't calculated again for the mean values without four-phonon scattering and with one isotope of each element, but is held at 0.35 W/(m K).", "By the fitted force constants, the lowest optical mode at Γ is 92 cm⁻¹, moving the atoms mostly along a, with 81% of its kinetic energy on K (56% on K1 and 25% on K2) and 13% on U; and the lowest mode of the waves that double the cell, at q = (0, 0, 1/2), is 53 cm⁻¹, moving the atoms mostly along b, with 61% of its kinetic energy on U, 19% on Ca and 19% on O (13% on O2). A mode can be low because its atoms are heavy, so these shares needn't show which atom is held most loosely.", "At 600 K its phonons are strongly damped. Heat then also shifts their frequencies, which is left out, and can change the value by a third or more.", "A separate calculation of its harmonic spectrum, by frozen waves, found no imaginary mode at its own wavevectors.", "The remaining notes are on the crystal's structure and ground state.", "The magnetic order is undecided, since the lowest states are too close to rank with confidence."], "on_the_method": {"known_error": "In our test of r²SCAN near 300 K on 7 crystals with such strongly damped phonons, it was typically a factor of 1.4 from the measured value, and mostly too low. None of those was a metal or a magnet, or held hydrogen."}}, "run_times": {"this_property": ["Drawing of randomly displaced supercells: 2 s on 4 vCPUs (AMD EPYC).", "r²SCAN+U single point, 102 runs (spin-polarised): from 16 s (36 atoms, 2×2×2 k-mesh) to 4.2 min (60 atoms, 9 k-points) on 16 vCPUs, summing to 1.8 h.", "r²SCAN+U single point, 20 runs (spin-polarised): from 68 s (36 atoms, 4 k-points) to 3.1 min (60 atoms, 2 k-points) on 4 vCPUs (Intel Xeon), summing to 41 min.", "PBEsol+U single point, 5 runs (12 atoms, spin-polarised): from 12 s (30 k-points, light settings) to 82 s (192 k-points) on 4 vCPUs (Intel Xeon), summing to 2.8 min.", "PBEsol+U search for the lowest filling of the orbitals, 2 runs (12 atoms, 18 k-points, spin-polarised, light settings): 9 to 88 s each on 4 vCPUs (Intel Xeon).", "PBEsol+U relaxation (12 atoms, 48 k-points, spin-polarised, 6 steps): 2.0 min on 4 vCPUs (Intel Xeon).", "PBEsol+U single point with band energies, 3 runs (12 atoms, 192 k-points, spin-polarised): from 6 s (bands at 15 k-points) to 25 s (bands at 84 k-points) on 16 vCPUs, summing to 51 s.", "PBEsol+U DFPT permittivity and Born charges with their ground state (12 atoms, 60 k-points, 240-point k-mesh for the field's response in a reduced basis, 400-point k-mesh for the sum of the electric susceptibility, spin-polarised): 3.8 min on 16 vCPUs (Intel Xeon).", "phono3py and FourPhonon, phonon Boltzmann transport with three-phonon scattering and randomly sampled four-phonon processes, after a fit of force constants to given forces (12 atoms, 810 three-phonon q-points): 9.1 min on 16 vCPUs (AMD EPYC).", "Together these used 35 vCPU-hours."]}}